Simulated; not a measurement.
{"formula": "CdZnTe2", "space_group": "Cm", "property": "electric field gradients and quadrupole couplings", "method": {"name": "r²SCAN+rVV10", "program": "dft", "known_error": "In our tests on 74 crystals, 83 quadrupole couplings of various elements lay typically 10% from the measured ones, and within 25% four times in five, though small ones can be far off."}, "notes": ["The gradients are for atoms at rest. Vzz is the tensor's principal value of largest size. A coupling is the size of eQVzz/h, for the isotope's tabulated quadrupole moment Q (Stone, IAEA, INDC(NDS)-0833, 2021). A site's number counts its element's sites in the structure's order.", "Spin–orbit coupling is left out, which can move the gradients at and beside Te. In our tests it moved some heavy elements' by next to nothing, and Bi's in Bi₂Se₃ by over half.", "The remaining notes are on the crystal's structure and ground state.", "The gap in r²SCAN+rVV10 is typically 20 to 30% too narrow, by our tests.", "With spin–orbit coupling a gap in r²SCAN+rVV10 is usually too narrow, so it needn't be nearer the real one than the gap without."], "caution": "Some of these results are doubtful; see the notes after them.", "structure": {"cell": {"a": 14.74, "b": 4.433, "c": 7.747, "beta": 99.74}, "sites": [["Cd", "2a", 0, 0, 0], ["Cd", "2a", 0.2449, 0, 0.7371], ["Zn", "2a", 0.4938, 0, 0.4858], ["Zn", "2a", 0.7488, 0, 0.2468], ["Te", "2a", 0.1938, 0, 0.0712], ["Te", "2a", 0.4383, 0, 0.7911], ["Te", "2a", 0.6753, 0, 0.5347], ["Te", "2a", 0.9306, 0, 0.3174]], "relaxed_in": "r²SCAN+rVV10", "starting_structure": "a calculated one from the Alexandria database"}, "values": {"sites": {"Cd1": {"Vzz_1e21_V_per_m2": -1.29, "asymmetry": 0.48}, "Cd2": {"Vzz_1e21_V_per_m2": -1.9, "asymmetry": 0.13}, "Zn1": {"Vzz_1e21_V_per_m2": 0.42, "asymmetry": 0.64, "Vzz_axis": "at 56° to its shortest bond (to Te)", "isotope": "67Zn", "quadrupole_coupling_size_MHz": 1.25, "highest_NQR_line_MHz": 0.35}, "Zn2": {"Vzz_1e21_V_per_m2": 0.7, "asymmetry": 0.72, "Vzz_axis": "at 54° to its shortest bond (to Te)", "isotope": "67Zn", "quadrupole_coupling_size_MHz": 2.05, "highest_NQR_line_MHz": 0.568}, "Te1": {"Vzz_1e21_V_per_m2": -2.94, "asymmetry": 0.89}, "Te2": {"Vzz_1e21_V_per_m2": -4.2, "asymmetry": 0.78}, "Te3": {"Vzz_1e21_V_per_m2": -4.4, "asymmetry": 0.32}, "Te4": {"Vzz_1e21_V_per_m2": 2.55, "asymmetry": 0.95}}}, "ground_state": {"method": "r²SCAN+rVV10", "program": "dft", "energy_above_hull_meV_per_atom": 8, "magnetic_order": "none"}, "notes_on_the_results": {"notes": ["Where the asymmetry is near 1, Vzz's sign and axis say little."]}, "run_times": {"this_property": ["r²SCAN+rVV10 single point with electric field gradients (8 atoms, 160 k-points): 39 s on 4 vCPUs (AMD EPYC)."]}}